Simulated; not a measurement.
{"formula": "Ge2TeSe", "space_group": "R-3m", "property": "surface energy and band edges", "of": {"face": "(1 0 -1 1)", "terminations": ["half a plane of Ge, with Te at 0.86 Å beneath it as cut", "half a plane of Ge, with Se at 0.89 Å beneath it as cut"]}, "method": {"name": "r²SCAN on a slab", "program": "dft"}, "notes": ["The cut leaves half of one plane on each side, and a face that ends in a whole plane can have very different values.", "The cut breaks 9.0 Ge–Se (2.84 Å) and 9.0 Ge–Te (2.96 Å) bonds per nm², for the two new faces together.", "The slab's two sides differ, so its energy and stress are their means, and any pair of numbers is in the order of the terminations.", "The slab is bare and stoichiometric. A learned potential (PET-OMat) chose its cut and starting positions, from which r²SCAN relaxed it, with its middle held.", "The values leave out spin–orbit coupling.", "The remaining notes are on the crystal's structure and ground state.", "The ground state's two gaps alone don't show whether spin–orbit coupling has inverted the bands.", "With spin–orbit coupling a gap in r²SCAN is usually too narrow, unless the bands are inverted, so it needn't be nearer the real one than the gap without."], "caution": "Some of these results are doubtful; see the notes after them.", "structure": {"cell": {"a": 4.108, "c": 20.02}, "sites": [["Ge", "6c", 0, 0, 0.2447], ["Te", "3a", 0, 0, 0], ["Se", "3b", 0, 0, 0.5]], "relaxed_in": "r²SCAN", "starting_structure": "a calculated one from the Materials Project", "slab": {"atoms": 48, "thickness_A": 21.0, "surface_cell": {"a": 7.08, "b": 8.22, "gamma": 73.1}}}, "values": {"mean_surface_energy_J_per_m2": null, "ionisation_energy_eV": null, "electron_affinity_eV": null}, "ground_state": {"method": "r²SCAN", "program": "dft", "energy_above_hull_meV_per_atom": 97, "magnetic_order": "none"}, "notes_on_the_results": {"notes": ["More than 3.5 Å below the face, neighbouring atoms move 0.6 Å against each other as the slab relaxes, so it may no longer be a piece of this crystal. So its figures are unreliable, and none is given as a value.", "The remaining notes are on the crystal's structure and ground state.", "In r²SCAN, a gap as narrow as this crystal's is often half the real one, or less."], "on_the_method": {"known_error": "None applies, since it gives no value."}}, "run_times": {"this_property": ["The learned potential PET-OMat, first guess at the structure, which DFT may not use (4 atoms): 9 s on 4 vCPUs (Intel Xeon).", "The learned potential PET-OMat, screening and relaxations of candidate slabs, 3 runs (at most 128 atoms): from 34 s (1 face) to 2.1 min (13 faces) on 16 vCPUs (AMD EPYC), summing to 3.3 min.", "r²SCAN relaxation in a fixed cell, 8 runs (cell with vacuum): from 12 s (20 atoms, 18 k-points, 6 steps) to 2.3 min (48 atoms, 12 k-points, 9 steps) on 16 vCPUs (AMD EPYC), summing to 6.5 min.", "r²SCAN single point, 11 runs: from 10 s (4 atoms, 336 k-points) to 51 s (4 atoms, 2,128 k-points) on 4 vCPUs (AMD EPYC), summing to 3.8 min.", "r²SCAN single point, 10 runs (cell with vacuum): from 15 s (24 atoms, 28 k-points) to 70 s (24 atoms, 112 k-points) on 16 vCPUs (AMD EPYC), summing to 5.8 min.", "r²SCAN single point with band energies, 4 runs (cell with vacuum): from 21 s (28 atoms, 28 k-points, bands at 26 k-points) to 1.9 min (48 atoms, 16 k-points, bands at 20 k-points) on 16 vCPUs (AMD EPYC), summing to 4.2 min.", "r²SCAN single point with band energies (4 atoms, 196 k-points, bands at 1 k-point): 3 s on 4 vCPUs (AMD EPYC).", "HSE06 single point with band energies, 2 runs (4 atoms, 196 k-points, bands at 5 k-points): 15 s each on 16 vCPUs (AMD EPYC).", "HSE06 single point, 3 runs (cell with vacuum): from 2.9 min (20 atoms, 8 k-points) to 2.1 h (32 atoms, 8 k-points) on 16 vCPUs (AMD EPYC), summing to 2.2 h.", "Together these used 41 vCPU-hours.", "These runs were for 5 cuts of its faces together."]}}